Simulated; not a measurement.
{"formula": "Hf3Pd", "space_group": "Cmcm", "property": "plasma frequency and Fermi velocity", "method": {"name": "r²SCAN", "program": "The DFT code and BoltzTraP2 26.3.1", "known_error": "In our tests on 28 metals, its plasma frequencies missed the measured ones by 13% in the median and were mostly too high, most of all in the magnets Fe and FeSn, at 1.7 and 2.6 times the measured."}, "notes": ["BoltzTraP2 interpolated the bands from 238 irreducible k-points. The sums over the Fermi surface are at 300 K, without spin–orbit coupling. The plasma frequency is Drude's, unscreened. All electrons are taken to have one mean free path λ, which isn't calculated. Correlations that make electrons heavier are left out."], "caution": "The crystal's structure or ground state is in some doubt; see the notes after the results.", "values": {"plasma_frequency_eV": 2.39, "rms_fermi_velocity_1e5_m_per_s": 2.26, "resistivity_times_mean_free_path_1e-16_ohm_m2": 21.3, "lowest_plasma_frequency_eV": 1.95, "highest_plasma_frequency_eV": 2.9, "resistivity_times_mean_free_path_along_best_axis_1e-16_ohm_m2": 14.4, "resistivity_times_mean_free_path_along_worst_axis_1e-16_ohm_m2": 30.1}, "structure": {"cell": {"a": 3.228, "b": 11.064, "c": 9.167}, "sites": [["Hf", "4c", 0, 0.0647, 0.25], ["Hf", "8f", 0, 0.3704, 0.0451], ["Pd", "4c", 0, 0.7704, 0.25]], "relaxed_in": "r²SCAN", "starting_structure": "a guess, made by putting other elements into a known structure and scaling its cell"}, "ground_state": {"method": "r²SCAN", "program": "dft", "energy_above_hull_meV_per_atom": 59, "magnetic_order": "none"}, "notes_on_the_results": {"notes": ["The plasma frequency is 2.90 eV along a, 2.23 along c and 1.95 along b, with a root mean square of 2.39. On their own k-mesh, these sums have 0.88 states per eV and atom at the Fermi level.", "The resistivity times λ is 14.4 × 10⁻¹⁶ Ω m² along a, 26.3 along c and 30.1 along b, with a harmonic mean of 21.3.", "The remaining notes are on the crystal's structure and ground state.", "Another structure of this formula, one from Alexandria in space group P4/mmm, lies 17 meV per atom below the crystal."]}, "run_times": {"this_property": ["r²SCAN single point with band energies (8 atoms, 288 k-points, bands at 96 k-points): 53 s on 4 vCPUs (Intel Xeon).", "r²SCAN single point with band energies, 2 runs (8 atoms, 288 k-points): 19 s (bands at 238 k-points) and 21 s (bands at 320 k-points) on 16 vCPUs (Intel Xeon).", "BoltzTraP2, band interpolation and Boltzmann transport, 2 runs (8 atoms, 8 bands): 3 s (96 irreducible k-points) and 3 s (238 irreducible k-points) on 4 vCPUs (AMD EPYC).", "Together these used 15 vCPU-minutes."]}}